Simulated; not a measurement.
{"formula": "MoS2", "space_group": "P6_3/mmc", "property": "point defect", "of": {"defect": "interstitial Mg"}, "method": {"name": "HSE06 supercell at one k-point, with the atoms relaxed from where r²SCAN+rVV10 left them after a search in PBEsol, and corrected for its size, with r²SCAN+rVV10's changes of energy in a larger supercell of 114 atoms", "program": "VASP 6.6.1, with our DFT code for the band gap and the permittivities, and pydefect 0.10.1 for the correction", "known_error": "This sort of defect wasn't checked systematically, but donors' levels deeper than 0.1 eV were 0.3 eV from measured ones on average, and anion vacancies' 0.5 eV; those tests had no larger supercell and no relaxation in the hybrid. This method failed a later check on impurities of many sorts, though it would have passed without the cases in Ge. It missed 11 of 52 measured levels, and we allowed at most a fifth. With each missed one put at a band edge, it was off by 17% of the gap on average, and a guess of mid-gap by 24%. That leaves out 54 more, which it hadn't settled or hadn't been run for. Of the 33 in hosts other than Ge it missed 2, and was off by 9%, against that guess's 24%."}, "notes": ["Charges from +2 to 0 were calculated, in a supercell of 54 atoms whose images lie 9.5 Å apart. There, at one mean-value k-point, away from Γ, VASP relaxed nine defect structures with PBEsol, and then, with r²SCAN+rVV10, the best at each charge that the defect held. A relaxation stops, often at its first step in the second functional, once it is predicted to gain under 4 meV more in the first or 8 meV in the second, and that gain is counted. One that runs out of steps may have up to 50 meV left. The size correction (after Kumagai and Oba) uses a static permittivity of 5.8 to 14.8 by axis.", "Only its likeliest places were calculated, so a lower one may have been missed. Only the nearest neighbours are listed, so longer bonds may be left out."], "caution": "Some of these results are doubtful; see the notes after them.", "values": {"host_band_gap_eV": 1.45, "stable_charges": [2, 1, 0], "further_charges_may_be_stable": true, "transition_levels": [{"charges": "+2/+1", "above_valence_band_eV": null, "below_conduction_band_eV": null}, {"charges": "+1/0", "above_valence_band_eV": null, "below_conduction_band_eV": null}]}, "structure": {"cell": {"a": 3.173, "c": 12.435}, "sites": [["Mo", "2c", "1/3", "2/3", 0.25], ["S", "4f", "1/3", "2/3", 0.6249]], "relaxed_in": "r²SCAN+rVV10", "starting_structure": "a measured one from the Crystallography Open Database"}, "ground_state": {"method": "r²SCAN+rVV10", "program": "our DFT code", "energy_above_hull_meV_per_atom": 0, "magnetic_order": "none"}, "notes_on_the_results": {"notes": ["VASP then relaxed the perfect cell and three of the defect's structures in HSE06, on the same lattice but without dispersion forces. The perfect cell's atoms moved by up to 0.02 Å, which gained 0.19 eV, and the defect's structures were given the same moves beforehand. The valence-band top is the perfect cell's highest level, moved by r²SCAN's step from its k-point to the true top. The gap of 1.45 eV is HSE06's by our DFT code on r²SCAN's structure, less the 0.02 eV by which relaxing narrowed it at the cell's k-point.", "A carrier is widely spread in the hybrid. In so small a cell its exchange with itself and the size correction then make its level too deep, so that isn't settled.", "With r²SCAN+rVV10, VASP also relaxed the states that are stable or nearly so in a larger supercell, of 114 atoms whose images lie 13.8 Å apart, and corrected them likewise. That changed their energies by +0.26 eV at +2, +0.02 eV at +1 and −0.09 eV at 0. HSE06 wasn't run in that cell, and its energies at those charges are given the same changes. A still larger cell might move a level by up to as much again, either way.", "As the Fermi level rises through the gap, the defect's charge goes from +2 to +1, then 0. (+2/+1) isn't settled, and came out 1.08 eV above the valence-band top and 0.37 eV below the conduction-band bottom. (+1/0) isn't settled, and came out 1.31 eV above the valence-band top and 0.14 eV below the conduction-band bottom. No negative state was found to be stable in the gap.", "Counting from the valence-band top, the study from r²SCAN+rVV10's energies, in HSE06's gap of 1.47 eV on r²SCAN's structure, has (+2/+1) at 1.17 eV; (+1/0) at 1.38 eV.", "At a charge of +2, it has 6 S at 2.49 Å. At a charge of +1, with one unpaired electron, it has 6 S at 2.49 Å. At a charge of 0, it has 6 S at 2.48 Å.", "The defect's own relaxation in HSE06 gained 0.01 eV at +2, 0.01 eV at +1 and 0.01 eV at 0. At a charge of +1 and 0 a carrier has a wide orbital, which in so small a cell gains up to 0.13 eV too much by exchange with itself, so it may be bound that much less.", "The following capture's numbers are only for information, and aren't settled, since its level isn't. At a charge of +1 the defect can capture a hole from the valence-band top, which frees 1.08 eV. The atoms then move, by 0.6 amu^½ Å in mass-weighted distance, and give 0.02 eV to phonons, so the emission peaks at 1.06 eV. They relax too little within the cell for the phonons' energy to be told from noise, but by a classical estimate the band is 0.08 eV wide at half its height at 300 K. As it came, that energy is 37 meV, for a Huang–Rhys factor of 0.5, which is only for information. The two states' parabolas cross 14.1 eV up, which is the classical barrier to capture without light. Any error in HSE06's gap passes into these energies.", "No run was made at a negative charge, since the search stops where PBEsol shows no level of the defect's own for more electrons, so such a state isn't ruled out.", "The functionals r²SCAN+rVV10, HSE06 and DD-RSH-CAM agree that this defect can turn positive (a donor level), and that it is stable at a charge of +2, +1 and 0. A level counts here however deep it is, and needn't dope the crystal. Further charges may be stable in each. No level has a value in two of them. These results aren't independent: each hybrid starts from r²SCAN+rVV10's structures and spins and tries no other charge, and r²SCAN+rVV10 takes HSE06's band edges.", "Across a series of dopants between the atoms in this crystal, r²SCAN+rVV10 and HSE06 mostly agree on the trend of the levels that both give as values. Among 18 dopants, 64 pairs of those levels have the same charges and lie at least 5% of the gap apart in some functional, and both put 55 of these pairs in the same order. That leaves out any level that one of them doesn't settle, on which they may agree less. On whether a dopant can turn positive, negative, both or neither anywhere in the gap, they agree for 22 of the 23 whose stable charges both give. DD-RSH-CAM has too few of those levels to be compared.", "The remaining notes are on the crystal's structure and ground state.", "At its size, the gap in r²SCAN+rVV10 is typically 20 to 40% too narrow, by our tests, and can be under half the real one."]}, "run_times": {"this_property": ["Our DFT code, r²SCAN single point, 2 runs (6 atoms): 4 s (98 k-points) and 9 s (432 k-points) on 4 vCPUs (Intel Xeon).", "Our DFT code, r²SCAN single point with band energies, 4 runs (6 atoms): from 7 s (98 k-points, bands at 8 k-points) to 11 s (98 k-points, bands at 79 k-points) on 4 vCPUs (Intel Xeon), summing to 34 s.", "Our DFT code, HSE06 single point with band energies (6 atoms, 243 k-points, bands at 4 k-points): 47 s on 16 vCPUs (Intel Xeon).", "Our DFT code, r²SCAN DFPT Γ-point phonons, permittivity and Born charges with their ground state (6 atoms, 243 k-points, further k-points of its own for the field's response): 12 s on 16 vCPUs (Intel Xeon).", "pydefect, finite-size charge corrections, 13 runs: 2 to 3 s each on 4 vCPUs (AMD EPYC), summing to 29 s.", "Its runs, timed or not, include those on the perfect crystal, and the semilocal search for the defect's structures."]}}